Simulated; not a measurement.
{"formula": "Sr2SnSb2", "space_group": "P4/mbm", "property": "optical response and colour of a metal", "method": {"name": "r²SCAN+rVV10", "program": "dft", "known_error": "In our tests on 21 metals, its reflectance near 633 nm missed the measured one by 4 percentage points in the median, but by 19 to 28 in copper, TiN and AuAl₂, and in an earlier test by 38 in VN."}, "notes": ["The spectrum is that of independent particles, without local fields or spin–orbit coupling. The free electrons' damping isn't calculated, but taken as 0.1 eV. The transitions between bands are smeared by 0.1 eV, and their lifetimes, which would smooth peaks and dips, are left out.", "A reflectance is a flat surface's at normal incidence, and the colour is that of its mirror reflection in daylight. They and ε are means over polarisations. The film is free-standing and has that mean ε, and the sunlight is AM1.5G. The sphere is far smaller than the wavelength, and a value for a range is a mean over photon energy. The dip is the lowest clear local minimum from 390 to 750 nm, and its place is only rough.", "The lowest plasmon is taken as the first energy at which ε₁ rises through zero with an ε₂ under 2, or under 5 if that zero is sharp. The strongest peak of energy loss can lie far higher. Over 8 eV ε₁ often grazes zero, so the plasmon can be many eV wide, and another zero could have counted. Its energy hasn't been tested against measurement."], "values": {"unscreened_plasma_energy_of_free_electrons_eV": 3.64, "least_unscreened_plasma_energy_over_polarisations_eV": 3.54, "polarisation_of_plasmon_and_onset": "none, as they are those of the mean ε", "lowest_plasmon_eV": 12.45, "interband_onset_eV": null, "reflectance_percent": {"450 nm": 39, "550 nm": 44, "633 nm": 41, "650 nm": 42}, "permittivity_at_633_nm": {"ε1": -0.39, "ε2": 15}, "dip_in_reflectance": {"wavelength_nm": 460, "reflectance_percent": 38}, "interband_ε2": {"0.5 eV": 26, "0.75 eV": 17, "1 eV": 16, "1.25 eV": 14, "1.5 eV": 18, "2 eV": 14, "3 eV": 13, "5 eV": 5.6}, "plasmonic_quality_−ε1/ε2_at_633_nm": 0.03, "colour_CIELAB": {"L*": 71, "a*": -3, "b*": 4, "C*": 5}, "sunlight_absorbed_by_an_opaque_piece_percent": 49, "daylight_through_a_10_nm_film_percent": 34, "width_of_hyperbolic_range_eV": 0.0, "absorption_of_a_small_sphere_in_water_um2_per_um3": {"400 to 700 nm": 14, "700 to 1350 nm": 12}, "mean_interband_ε2_from_800_to_2500_nm": 17}, "structure": {"cell": {"a": 8.274, "c": 4.717}, "sites": [["Sr", "4g", 0.1753, 0.6753, 0], ["Sn", "2b", 0, 0, 0.5], ["Sb", "4h", 0.3724, 0.8724, 0.5]], "relaxed_in": "r²SCAN+rVV10", "starting_structure": "a calculated one from the Alexandria database"}, "ground_state": {"method": "r²SCAN+rVV10", "program": "dft", "energy_above_hull_meV_per_atom": 110, "magnetic_order": "none"}, "notes_on_the_results": {"notes": ["The free electrons' plasma energy is 3.64 eV (3.7 across c and 3.5 along c). The mean ε₁ first rises through zero at 1.15 eV, but with an ε₂ of 14 that is too damped to count as a plasmon. The lowest zero that is sharp, or has little loss, is the plasmon at 12.45 eV.", "Up to 8 eV, the mean ε₂ of the transitions between bands has local peaks of 19 at 1.5 eV and 14 at 3.2 eV. It is already over 1 at 0.3 eV, the lowest energy that is looked at, so no onset is given. A clear window, in which it stays under 1 just above the plasmon, is looked for only where the plasmon lies under 5 eV.", "At 633 nm, by axis, ε is −2.1 + 21i across c and 3.0 + 1.8i along c. Depending on the polarisation, it reflects 56% across c and 11% along c, a contrast of 45 points.", "Between 0.5 and 5 eV, a small sphere of it in water absorbs with its most prominent peak at 1.28 eV, where its cross-section for each volume is 20 μm² per μm³ and ε is −3.5 + 2.7i for the polarisation that absorbs most. By 5 eV that cross-section has risen further, to 102. The sphere's plasmon needs ε₁ near −3.5 and a small ε₂.", "From 3.09 eV to 5.69 eV, ε₁ is negative for one polarisation and positive for another, and that is the widest of several such stretches. But to count as hyperbolic it has to be larger in size than ε₂ in both, and no such range is 0.05 eV wide. Within that stretch it comes nearest at 3.80 eV, where ε is −7.6 + 9.1i across c and 7.1 + 7.5i along c."]}, "run_times": {"this_property": ["r²SCAN+rVV10 single point with independent-particle optics (10 atoms, 180 k-points, 45-point k-mesh for the optics, 173 bands, k·p interpolation between the k-points): 95 s on 4 vCPUs (AMD EPYC)."]}}